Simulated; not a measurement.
{"formula": "Mg3O(CO3)2", "space_group": "I-42m", "property": "relaxed structure and formation energy", "method": {"name": "r²SCAN", "program": "dft", "known_error": "On oxides and halides in our tests, it missed measured formation enthalpies by 0.07 eV per atom and volumes by 1% on average. Its competing phases and elements may have used any of our builds. Put on one zero, their energies agreed within 0.13 meV per atom in nine of ten, but about one magnetic run in fifty ended in another state."}, "notes": ["A learned potential took the relaxation's first steps, and DFT finished it. No distortion of lower symmetry was looked for, except any that an order of spins or orbitals brings, so the crystal may be unstable against one.", "The hull is built from a list of measured and predicted phases of these elements, in the same method. Most of those were relaxed by a learned potential and then loosely by DFT, which in a few left the potential's cell as it was.", "A label such as Mg1 counts that element's sites, in the structure's order.", "The formation energy is relative to hcp Mg, graphite and O₂ molecules.", "Our list of phases has no other structure of this formula, so none was compared.", "The relaxed crystal is itself among the listed phases, one from the Materials Project.", "The gap in r²SCAN is typically 20 to 30% too narrow, by our tests."], "values": {"formation_energy_eV_per_atom": -2.234, "energy_above_hull_meV_per_atom": 103, "cohesive_energy_eV_per_atom": 5.59, "band_gap_eV": 4.53, "gap_is_direct": false, "least_direct_gap_eV": 4.67, "density_g_per_cm3": 2.2, "volume_Å3_per_atom": 13.15, "magnetic_order": "none", "dimensions_of_bonding": 3, "is_polar": false, "nearest_neighbours_Å": {"C–O": 1.27, "Mg–O": 1.92}, "neighbours": {"Mg1": "6 O (2 at 2.02 and 4 at 2.10 Å) [MgO₆ octahedron, angles 84 to 96°]", "Mg2": "5 O (1 at 1.92, 2 at 2.04 and 2 at 2.09 Å) [MgO₅ trigonal bipyramid]", "C": "3 O (2 at 1.27 and 1 at 1.31 Å)", "O1": "4 Mg (2 at 1.92 and 2 at 2.02 Å)", "O2": "1 C at 1.31 Å and 2 Mg at 2.04 Å", "O3": "1 C at 1.27 Å and 2 Mg at 2.09 and 2.10 Å"}, "shortest_distances_of_other_pairs_Å": {"Mg–Mg": 2.79}, "lowest_mixture_of_other_formulas": [{"formula": "MgCO3", "space_group": "R-3c", "share_of_atoms": 0.833, "formation_energy_eV_per_atom": -2.211, "structure_is_from": "the Materials Project"}, {"formula": "MgO", "space_group": "Fm-3m", "share_of_atoms": 0.167, "formation_energy_eV_per_atom": -2.973, "structure_is_from": "the Materials Project"}], "energy_above_that_mixture_meV_per_atom": 103}, "structure": {"cell": {"a": 8.836, "c": 8.086}, "sites": [["Mg", "4d", 0, 0.5, 0.25], ["Mg", "8f", 0.2829, 0, 0], ["C", "8i", 0.244, 0.244, 0.2763], ["O", "4c", 0, 0.5, 0], ["O", "8i", 0.1818, 0.1818, 0.8903], ["O", "16j", 0.1193, 0.2967, 0.2224]], "relaxed_in": "r²SCAN", "before_relaxation": {"source": "a calculated one from the Alexandria database", "space_group": "I-42m", "cell": {"a": 8.945, "c": 8.168}, "sites": [["Mg", "4d", 0, 0.5, 0.25], ["Mg", "8f", 0.2831, 0, 0], ["C", "8i", 0.2456, 0.2456, 0.2756], ["O", "4c", 0, 0.5, 0], ["O", "8i", 0.18, 0.18, 0.8893], ["O", "16j", 0.1212, 0.2981, 0.2218]]}}, "notes_on_the_results": {"notes": ["Through its 6 O, Mg1 shares edges with 4 Mg, and corners with 2 Mg (Mg–O–Mg 180°) and 4 C. Through its 5 O, Mg2 shares edges with 2 Mg, and corners with 3 Mg (Mg–O–Mg 120 to 180°) and 4 C. Through its 3 O, C shares corners with 6 Mg.", "No moments survive from a start with parallel spins.", "The band gap is indirect, from the zone-boundary point k = (0.5, 0.5, 0.5) to Γ. The least direct gap lies at Γ. Here k is in the reciprocal axes of the conventional cell."]}, "run_times": {"relaxation_and_ground_state": ["The learned potential PET-MAD, first guess at the structure, which DFT may not use (24 atoms): 10 s on 4 vCPUs (AMD EPYC).", "r²SCAN single point, 2 runs (24 atoms): 20 s (3×3×3 k-mesh, spin-polarised) and 22 s (5×5×5 k-mesh) on 4 vCPUs (AMD EPYC).", "r²SCAN relaxation (24 atoms, 3×3×3 k-mesh, 5 steps): 15 s on 4 vCPUs (AMD EPYC).", "r²SCAN single point with band energies (24 atoms, 3×3×3 k-mesh, bands at 37 k-points): 13 s on 16 vCPUs (AMD EPYC).", "r²SCAN single point with band energies (24 atoms, 3×3×3 k-mesh, bands at 20 k-points): 18 s on 4 vCPUs (AMD EPYC).", "Together these used 9.1 vCPU-minutes."]}}